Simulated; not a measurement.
{"series": "Guests put into the same voids of amorphous Ni₆₀Nb₄₀, in which only the guest changes", "guest": "Au", "host": "amorphous Ni₆₀Nb₄₀", "what": "One extra Au atom, put in turn into each cell's roomiest void and the roomiest that lies 4.5 Å or more from that, and the lowest way that was found out of the place in which it comes to rest. That can be the site of a host atom, which it has pushed away. These are single hops, often uphill or with neighbours moving too, and not a path across the film.", "method": "Plane-wave PAW DFT in our DFT code, in neutral cells at the host's own lattice, with a Gaussian smearing of 0.1 eV and no vibrational terms. r²SCAN relaxed the atoms to about 0.025 eV/Å, and ran climbing-image elastic bands to 0.06, at the one k-point (¼, ¼, ¼) and without the program's default test that a top has only one unstable direction. Its energies are single points with a search for lower electronic states, on a shifted 2×2×2 mesh, with a smooth cutoff centred on 510 eV, and are extrapolated to no smearing. PBEsol and RPBE have the same structures, scaled to the host's volume in that functional, with no relaxation or search of their own, so a very low barrier can come out negative. They start from r²SCAN's state, or for a foreign guest from V to Ni afresh, with a moment on it.", "search": "The learned potential PET-MAD-S 1.6 let the guest fall, up to six times, to any lower state that it found within 2 Å or behind a barrier under 0.3 eV. It then pulled it in up to 16 directions until it rested in a well 2 Å or more away, and relaxed up to six of those paths. r²SCAN ran up to four of the lowest. From r²SCAN's start, another learned potential then made bands to up to 32 points around the guest, and r²SCAN ran up to three of the lowest. Where r²SCAN met a lower start, both searches proposed again from there, for up to six rounds in all. r²SCAN's lowest band from the last start that moves the guest 1.8 Å or more is given, with any that ends in a well preferred. In 1 of the voids a like guest's result pointed to a much lower path or site, so its path, or its whole structure with this guest in its place, was tried too, with more rounds from any lower start. ", "definitions": "The solution energy is the cell's with the guest, less the host's and that of an atom of the guest's element. Where the host relaxed to a lower state once the guest was taken out, that state is the reference (host_settled_by_eV). The barrier is the path's top over its start, and the top over the element is the sum of those two. Any settling of the glass along the path counts in its top and end. An element's reference is its crystal, relaxed in each functional: face-centred cubic Au. A rate is (kT/h) exp(−barrier/kT), with that prefactor assumed, for a guest that is already at the start. It ignores the hop back, and so is no rate of diffusion. Neighbours lie within 0.45 Å of the sum of the two covalent radii. Charges and volumes are Bader's, and are null where the program warned of unstable basins at or beside the guest, and for Be, whose charges proved erratic. Moments are Hirshfeld's, and in a host that is otherwise no magnet a small one on the cell alone may be an artefact. atoms_near lists those within 3.6 Å of the guest, by their x, y and z from it in Å. band is at the one k-point, and gives each image's distance of the guest from its start in Å, and its energy in eV. Of the other bands, an unfinished one was usually stopped as too high, so its top is no saddle, and one to no well ends under 0.05 eV below its top. band's_warnings are the program's own codes. estimated_change_at_a_relaxed_volume_eV comes from the pressures and the bulk modulus, and isn't included in any value.", "lab_check": "This missed its check. In 16 scored cases in glasses of metals alone, the main method's mean barrier was on average 48% from the measured activation energy of diffusion (Hahn et al., 1987; Dörner and Mehrer, 1991; Sharma et al., 1994; Faupel et al., 2003; Rigoni et al., 2024), and too low in all, where our mark was 20%. So these single hops' barriers and rates shouldn't be taken for those of long-range diffusion. Changes between guests in one glass were off by a mean of 0.18 eV, or 65% of their measured size, and 8 of the 8 over 0.3 eV had the right sign. Ag's mean barrier in CuZr was 32% over a doubtful measurement that we had set aside beforehand. No solution energy was checked.", "known_errors": "Sites differ, so in nitrides and carbides a case's mean solution energy has a standard error of about 0.24 eV (34% of its typical size), and its mean barrier one of 0.23 eV (18%). In other hosts those are 0.16 eV (26%) and 0.18 eV (16%). A missed path leaves a barrier too high, and a missed site leaves a solution energy too high and usually its barrier too low. A settling of the glass that no run exposed counts as binding, and leaves a solution energy too low. The later rounds of the search lowered the first round's top by over 0.1 eV in 161 of 791 voids. In 5% of hops the motion across the top is chiefly the host's, so the barrier of the guest's own step may differ. In 15 cases, a search twice as hard from another seed moved 90 solution energies by a mean of 0.24 eV (31% of their mean size): 22 down and 14 up by over 0.1 eV, and at worst by 2.0. It moved 88 barriers by a mean of 0.29 eV (22% of their mean size): 22 down and 24 up by over 0.1 eV, and at worst by 2.5. It moved those 15 cases' mean barriers by a mean of 0.16 eV (12% of their mean size). Going from the one k-point to the mesh moved 1309 barriers of voids and vacancies by a mean of 0.05 eV (5% of their mean size), and a 3×3×3 mesh then moved 16 voids' barriers by a mean of 0.02 eV (1% of their mean size). VASP's r²SCAN, on the same structures, differed from 23 barriers by a mean of 0.005 eV (0.5% of their mean size). The test of a top's order left 13 voids' barriers unchanged, 12 of them in metallic glasses. Three more, in trial cells of nitrides, gave no comparison, as the repeat found a lower start. No larger cell was tried.", "the_host": {"cells": "3 periodic cells with no surface, chosen from four or five for a low energy and no strong Bragg peak, though so small a cell can be partly ordered or demixed. Learned potentials quenched them from the melt (NEP89, under 1 GPa, at about 1, 2 and 6 K/ps). The learned PET-MAD-S 1.6 annealed each briefly and kept whichever of 580 or more local disturbances, swaps of unlike atoms among them, lowered it, and r²SCAN relaxed it to about zero stress. Such a glass can still settle further, and a deposited film can be more porous, less pure or crystalline.", "atoms_in_a_cell": {"Nb": 40, "Ni": 60}, "in_r²SCAN_without_spin": {"density_g_cm3": 8.9, "one_cell's_rough_bulk_modulus_GPa": 210, "states_at_the_Fermi_level_per_eV_and_atom": 0.9, "mean_Bader_charges_e": {"Nb": 0.94, "Ni": -0.62}}}, "over_the_voids": {"solution_energy_eV": {"count": 6, "mean": {"r²SCAN": 0.63, "RPBE": 0.62}, "r²SCAN's_range": [-0.01, 1.9], "r²SCAN's_standard_error": 0.28, "methods'_agreement_beyond_0.05_eV": {"on_each_member's_sign": {"agree": 5, "disagree": 0, "too_close_to_tell": 1}, "on_each_pair's_order": {"agree": 15, "disagree": 0}}}, "barrier_eV": {"count": 6, "mean": {"r²SCAN": 1.22, "PBEsol": 1.26, "RPBE": 1.11}, "r²SCAN's_range": [1.99], "r²SCAN's_standard_error": 0.23, "methods'_agreement_beyond_0.05_eV": {"on_each_member's_sign": {"agree": 6, "disagree": 0}, "on_each_pair's_order": {"agree": 13, "disagree": 1, "too_close_to_tell": 1}}}, "top_over_the_element_eV": {"count": 6, "mean": {"r²SCAN": 1.86, "PBEsol": 1.84, "RPBE": 1.73}, "r²SCAN's_range": [2.67], "r²SCAN's_standard_error": 0.27, "methods'_agreement_beyond_0.05_eV": {"on_each_member's_sign": {"agree": 6, "disagree": 0}, "on_each_pair's_order": {"agree": 15, "disagree": 0}}}}, "voids": [{"cell": 1, "took_the_site_of_a_host_atom": "Ni", "solution_energy_eV": {"r²SCAN": -0.01, "PBEsol": 0.0, "RPBE": 0.16}, "barrier_eV": {"r²SCAN": 1.99, "PBEsol": 2.1, "RPBE": 1.84}, "top_over_the_element_eV": {"r²SCAN": 1.98, "PBEsol": 2.1, "RPBE": 2.0}, "end_over_start_eV": {"r²SCAN": 1.41, "PBEsol": 1.52, "RPBE": 1.33}, "log10_of_the_hop's_rate_per_s": {"100 °C": {"r²SCAN": -14.0, "PBEsol": -15.5, "RPBE": -11.9, "spread": 3.6}, "400 °C": {"r²SCAN": -1.8, "PBEsol": -2.6, "RPBE": -0.6, "spread": 2.0}}, "in_r²SCAN": {"start's_distance_from_the_void_Å": 1.8, "at_the_start": {"neighbours": {"Nb": {"count": 7, "shortest_Å": 2.76, "mean_Å": 2.85}, "Ni": {"count": 5, "shortest_Å": 2.5, "mean_Å": 2.65}}, "charge_e": -1.18, "volume_Å³": 19.5, "moment_μB": 0.0, "atoms_near": "Ni 0.88 0.81 -2.19; Ni -1.59 -0.03 2.01; Ni -0.03 -2.38 -1.05; Ni 1.65 -1.32 1.76; Nb 0.53 1.24 2.41; Nb -2.51 -0.97 -0.65; Nb 2.48 -0.95 -0.84; Ni 2.59 0.90 0.69; Nb 0.96 2.63 -0.46; Nb -0.83 -2.35 1.40; Nb -1.98 1.99 0.53; Nb -0.86 -0.79 -2.86; Nb -1.35 2.33 -2.30"}, "host_atoms_displaced_over_1_Å_at_the_start": {"Ni": 3}, "rise_in_the_cell's_pressure_on_insertion_GPa": 2.71, "estimated_change_at_a_relaxed_volume_eV": {"solution_energy": -0.14, "barrier": -0.14}, "at_the_top": {"neighbours": {"Nb": {"count": 7, "shortest_Å": 2.63, "mean_Å": 3.02}, "Ni": {"count": 4, "shortest_Å": 2.55, "mean_Å": 2.73}}, "charge_e": -0.99, "volume_Å³": 21.4, "moment_μB": 0.0, "atoms_near": "Ni 0.44 1.77 -1.78; Nb -1.28 -1.45 1.78; Ni 1.44 -0.30 2.19; Ni -2.26 -1.22 -0.75; Nb 2.61 0.29 -0.62; Nb -1.07 0.03 -2.63; Nb -2.79 0.93 -0.12; Ni -1.80 0.97 2.24; Ni 2.06 -1.95 -1.55; Ni 2.34 2.03 0.98; Nb 1.91 -2.47 1.02; Nb -0.24 -3.18 -1.07; Nb 0.27 2.16 2.57"}, "moving_most_across_the_top": "the guest", "at_the_end": {"neighbours": {"Nb": {"count": 7, "shortest_Å": 2.65, "mean_Å": 2.93}, "Ni": {"count": 5, "shortest_Å": 2.58, "mean_Å": 2.72}}, "charge_e": -1.11, "volume_Å³": 20.8, "moment_μB": 0.0}, "jump_Å": 1.96, "neighbours_left_behind": 5, "other_atoms_that_moved_over_1_Å": ["Ni 2.0", "Nb 1.0"], "band": [[0.0, 0.0], [0.1, 0.44], [0.1, 1.14], [0.2, 1.07], [0.5, 1.5], [1.1, 1.89], [1.7, 1.55], [2.0, 1.38]], "other_bands'_tops_eV": ["1.90", "1.90", "2.34 (unfinished)", "2.36 (unfinished)", "2.50 (unfinished)"], "moved_with_spin": false, "rise_in_the_cell's_pressure_from_start_to_top_GPa": 1.06}}, {"cell": 1, "solution_energy_eV": {"r²SCAN": 0.53, "PBEsol": 0.49, "RPBE": 0.6}, "barrier_eV": {"r²SCAN": 0.84, "PBEsol": 0.92, "RPBE": 0.75}, "top_over_the_element_eV": {"r²SCAN": 1.37, "PBEsol": 1.41, "RPBE": 1.36}, "end_over_start_eV": {"r²SCAN": 0.05, "PBEsol": 0.04, "RPBE": -0.05}, "log10_of_the_hop's_rate_per_s": {"100 °C": {"r²SCAN": 1.5, "PBEsol": 0.4, "RPBE": 2.7, "spread": 2.3}, "400 °C": {"r²SCAN": 6.8, "PBEsol": 6.2, "RPBE": 7.5, "spread": 1.3}}, "in_r²SCAN": {"start's_distance_from_the_void_Å": 0.5, "at_the_start": {"neighbours": {"Nb": {"count": 6, "shortest_Å": 2.72, "mean_Å": 2.97}, "Ni": {"count": 6, "shortest_Å": 2.39, "mean_Å": 2.48}}, "charge_e": -1.04, "volume_Å³": 18.3, "moment_μB": 0.0, "atoms_near": "Ni -1.43 1.22 1.48; Ni 0.36 -2.35 0.38; Ni 1.62 0.88 -1.61; Ni 1.31 1.78 1.17; Ni -0.91 0.54 -2.27; Ni 0.43 -1.61 -2.05; Nb -2.39 -1.12 -0.66; Nb 2.57 -1.18 -0.26; Nb -0.09 2.74 -0.78; Nb 1.36 -0.65 2.44; Nb -1.75 -1.28 2.23; Nb -2.71 2.00 -0.71"}, "host_atoms_displaced_over_1_Å_at_the_start": {}, "rise_in_the_cell's_pressure_on_insertion_GPa": 2.81, "estimated_change_at_a_relaxed_volume_eV": {"solution_energy": -0.16, "barrier": -0.06}, "at_the_top": {"neighbours": {"Nb": {"count": 3, "shortest_Å": 2.65, "mean_Å": 2.73}, "Ni": {"count": 6, "shortest_Å": 2.4, "mean_Å": 2.51}}, "charge_e": -0.85, "volume_Å³": 18.5, "moment_μB": 0.0, "atoms_near": "Ni -0.65 -2.31 0.11; Ni 1.09 0.36 -2.12; Ni -2.24 0.49 0.80; Ni 0.54 2.20 1.01; Ni 2.53 0.31 0.73; Nb 0.90 -1.26 2.15; Ni -1.39 -0.01 -2.33; Nb -0.65 2.25 -1.36; Nb 2.02 -1.83 -0.77; Ni -0.05 -2.09 -2.37; Nb -2.97 -1.48 -1.01"}, "moving_most_across_the_top": "Ni, 2.5 Å from the guest", "at_the_end": {"neighbours": {"Nb": {"count": 6, "shortest_Å": 2.75, "mean_Å": 2.92}, "Ni": {"count": 6, "shortest_Å": 2.48, "mean_Å": 2.58}}, "charge_e": -0.96, "volume_Å³": 18.8, "moment_μB": 0.0}, "jump_Å": 2.16, "neighbours_left_behind": 5, "other_atoms_that_moved_over_1_Å": ["Ni 2.2", "Ni 2.0", "Ni 1.7", "Nb 1.6"], "band": [[0.0, 0.0], [0.1, 0.1], [0.3, 0.35], [0.5, 0.63], [0.9, 0.81], [1.2, 0.67], [1.5, 0.4], [1.8, 0.14], [1.9, 0.05], [2.0, 0.1], [2.2, 0.09]], "band's_warnings": ["neb_end_point"], "other_bands'_tops_eV": ["1.32 (unfinished)", "1.40 (unfinished)", "1.67 (unfinished)", "1.72 (unfinished)", "1.73 (unfinished)"], "moved_with_spin": false, "rise_in_the_cell's_pressure_from_start_to_top_GPa": 0.48}}, {"cell": 2, "took_the_site_of_a_host_atom": "Nb", "solution_energy_eV": {"r²SCAN": 0.81, "PBEsol": 0.72, "RPBE": 0.69}, "barrier_eV": {"r²SCAN": 1.62, "PBEsol": 1.55, "RPBE": 1.41}, "top_over_the_element_eV": {"r²SCAN": 2.43, "PBEsol": 2.27, "RPBE": 2.1}, "end_over_start_eV": {"r²SCAN": 0.48, "PBEsol": 0.5, "RPBE": 0.49}, "log10_of_the_hop's_rate_per_s": {"100 °C": {"r²SCAN": -9.0, "PBEsol": -8.0, "RPBE": -6.2, "spread": 2.8}, "400 °C": {"r²SCAN": 1.0, "PBEsol": 1.6, "RPBE": 2.6, "spread": 1.6}}, "in_r²SCAN": {"start's_distance_from_the_void_Å": 1.5, "at_the_start": {"neighbours": {"Nb": {"count": 6, "shortest_Å": 2.65, "mean_Å": 2.75}, "Ni": {"count": 6, "shortest_Å": 2.57, "mean_Å": 2.72}}, "charge_e": -1.16, "volume_Å³": 19.0, "moment_μB": 0.0, "atoms_near": "Ni -2.06 -1.35 0.75; Ni -1.84 -0.69 -1.66; Nb 2.15 0.53 1.45; Nb -2.19 1.53 -0.05; Ni 2.38 -0.26 -1.19; Nb 0.06 -2.65 -0.66; Ni -0.06 2.38 1.38; Nb 1.12 2.32 -1.00; Nb -0.08 -1.55 2.38; Ni -1.44 0.52 2.41; Ni 2.11 -1.79 0.74; Nb 0.36 -0.14 -2.84; Ni -1.32 1.62 -2.60"}, "host_atoms_displaced_over_1_Å_at_the_start": {"Nb": 1, "Ni": 1}, "rise_in_the_cell's_pressure_on_insertion_GPa": 2.78, "estimated_change_at_a_relaxed_volume_eV": {"solution_energy": -0.16, "barrier": -0.05}, "at_the_top": {"neighbours": {"Nb": {"count": 6, "shortest_Å": 2.57, "mean_Å": 2.84}, "Ni": {"count": 6, "shortest_Å": 2.46, "mean_Å": 2.78}}, "charge_e": -1.05, "volume_Å³": 19.7, "moment_μB": 0.0, "atoms_near": "Ni 2.21 0.32 1.02; Nb -0.76 -0.57 -2.39; Ni -2.45 -0.76 -0.32; Nb -0.06 0.43 2.67; Nb 0.59 2.58 0.69; Ni -1.96 1.53 -1.20; Nb -0.84 -2.50 1.07; Ni 0.83 -2.69 -0.82; Ni 2.21 1.48 -1.27; Nb 2.00 -0.92 -1.97; Ni 1.28 -1.64 2.12; Nb -2.60 1.28 1.35; Ni -1.51 -2.89 -1.34; Nb 0.21 2.85 -2.09; Ni 2.87 -2.12 0.39"}, "moving_most_across_the_top": "Ni, 2.5 Å from the guest", "at_the_end": {"neighbours": {"Nb": {"count": 8, "shortest_Å": 2.71, "mean_Å": 2.87}, "Ni": {"count": 4, "shortest_Å": 2.52, "mean_Å": 2.6}}, "charge_e": -1.27, "volume_Å³": 19.7, "moment_μB": 0.0}, "jump_Å": 2.58, "neighbours_left_behind": 6, "other_atoms_that_moved_over_1_Å": ["Ni 2.7", "Nb 2.2"], "band": [[0.0, 0.0], [0.0, 0.2], [0.2, 0.62], [0.8, 1.06], [1.3, 1.6], [1.8, 1.69], [2.1, 1.63], [2.5, 1.32], [2.6, 0.42], [2.6, 0.5], [2.6, 0.52]], "band's_warnings": ["neb_end_point"], "other_bands'_tops_eV": ["1.71", "2.24", "2.15 (unfinished)", "2.54 (unfinished)"], "moved_with_spin": false, "rise_in_the_cell's_pressure_from_start_to_top_GPa": 0.43}}, {"cell": 2, "took_the_site_of_a_host_atom": "Ni", "solution_energy_eV": {"r²SCAN": 1.9, "PBEsol": 1.77, "RPBE": 1.62}, "barrier_eV": {"r²SCAN": 0.76, "PBEsol": 0.81, "RPBE": 0.77}, "top_over_the_element_eV": {"r²SCAN": 2.67, "PBEsol": 2.57, "RPBE": 2.39}, "end_over_start_eV": {"r²SCAN": -0.89, "PBEsol": -0.88, "RPBE": -0.7}, "log10_of_the_hop's_rate_per_s": {"100 °C": {"r²SCAN": 2.6, "PBEsol": 2.0, "RPBE": 2.5, "spread": 0.6}, "400 °C": {"r²SCAN": 7.4, "PBEsol": 7.1, "RPBE": 7.4, "spread": 0.3}}, "in_r²SCAN": {"start's_distance_from_the_void_Å": 2.5, "at_the_start": {"neighbours": {"Nb": {"count": 6, "shortest_Å": 2.7, "mean_Å": 2.89}, "Ni": {"count": 6, "shortest_Å": 2.45, "mean_Å": 2.58}}, "charge_e": -1.09, "volume_Å³": 19.1, "moment_μB": 0.0, "atoms_near": "Ni 2.18 -1.09 0.24; Ni 1.96 0.45 -1.55; Ni -2.41 -0.55 -0.69; Ni -0.59 1.36 2.13; Ni 0.89 -0.76 2.38; Ni -0.72 -2.25 -1.28; Nb -1.87 1.94 -0.08; Nb -0.63 0.24 -2.62; Nb -1.60 -1.46 1.74; Nb 2.30 1.14 1.37; Nb 0.69 -2.95 0.68; Nb 1.47 2.64 -0.77; Ni 1.64 -2.02 -1.91"}, "host_atoms_displaced_over_1_Å_at_the_start": {"Nb": 1, "Ni": 1}, "rise_in_the_cell's_pressure_on_insertion_GPa": 3.02, "estimated_change_at_a_relaxed_volume_eV": {"solution_energy": -0.18, "barrier": -0.03}, "at_the_top": {"neighbours": {"Nb": {"count": 5, "shortest_Å": 2.58, "mean_Å": 2.82}, "Ni": {"count": 5, "shortest_Å": 2.42, "mean_Å": 2.6}}, "charge_e": -1.01, "volume_Å³": 19.7, "moment_μB": 0.0, "atoms_near": "Ni 1.87 -1.40 -0.65; Ni -0.78 0.50 2.38; Nb -1.61 1.77 -0.94; Ni 1.31 -1.33 1.82; Ni -2.12 -1.05 -1.20; Ni -2.59 0.28 0.87; Nb -1.18 -2.27 1.04; Nb 2.53 0.77 0.83; Nb -0.16 -0.29 -2.87; Nb 1.76 2.18 -1.38; Ni -0.28 -2.65 -1.85; Ni 2.32 0.05 -2.29; Ni -0.21 3.55 0.13"}, "moving_most_across_the_top": "the guest", "at_the_end": {"neighbours": {"Nb": {"count": 7, "shortest_Å": 2.68, "mean_Å": 3.01}, "Ni": {"count": 7, "shortest_Å": 2.48, "mean_Å": 2.72}}, "charge_e": -0.95, "volume_Å³": 19.2, "moment_μB": 0.0}, "jump_Å": 2.29, "neighbours_left_behind": 5, "other_atoms_that_moved_over_1_Å": ["Ni 2.2", "Ni 2.0", "Ni 1.8", "Nb 1.1", "Ni 1.0"], "band": [[0.0, 0.0], [0.1, 0.14], [0.2, 0.32], [0.4, 0.54], [0.6, 0.67], [0.9, 0.73], [1.3, 0.52], [1.6, 0.15], [1.9, -0.32], [2.1, -0.71], [2.3, -0.92]], "other_bands'_tops_eV": ["1.01", "1.06", "1.01 (unfinished)", "1.06 (unfinished)", "1.09 (unfinished)"], "moved_with_spin": false, "rise_in_the_cell's_pressure_from_start_to_top_GPa": 0.26}}, {"cell": 3, "took_the_site_of_a_host_atom": "Ni", "solution_energy_eV": {"RPBE": 0.37}, "barrier_eV": {"PBEsol": 0.54, "RPBE": 0.47}, "top_over_the_element_eV": {"PBEsol": 0.87, "RPBE": 0.84}, "end_over_start_eV": {"PBEsol": 0.09, "RPBE": 0.04}, "log10_of_the_hop's_rate_per_s": {"100 °C": {"r²SCAN": 5.1, "PBEsol": 5.6, "RPBE": 6.6, "spread": 1.5}, "400 °C": {"r²SCAN": 8.8, "PBEsol": 9.1, "RPBE": 9.7, "spread": 0.9}}, "in_r²SCAN": {"start's_distance_from_the_void_Å": 2.0, "at_the_start": {"neighbours": {"Nb": {"count": 5, "shortest_Å": 2.57, "mean_Å": 2.98}, "Ni": {"count": 7, "shortest_Å": 2.48, "mean_Å": 2.6}}, "charge_e": -0.93, "volume_Å³": 18.6, "moment_μB": 0.0, "atoms_near": "Ni 1.20 1.50 1.56; Ni -1.05 1.19 -1.92; Ni -1.51 -1.01 1.71; Ni -2.37 0.90 0.29; Nb 2.27 -0.94 -0.73; Ni 1.10 2.21 -0.79; Nb -2.03 -1.43 -1.08; Ni 0.32 -2.59 0.77; Ni 0.41 -2.25 -1.68; Nb 1.04 -0.86 2.51; Ni -1.22 1.51 2.38; Nb 1.29 1.09 -2.92; Nb -0.95 3.27 0.28"}, "host_atoms_displaced_over_1_Å_at_the_start": {"Ni": 1}, "rise_in_the_cell's_pressure_on_insertion_GPa": 2.8, "estimated_change_at_a_relaxed_volume_eV": {"solution_energy": -0.16, "barrier": -0.02}, "at_the_top": {"neighbours": {"Nb": {"count": 4, "shortest_Å": 2.73, "mean_Å": 2.86}, "Ni": {"count": 7, "shortest_Å": 2.48, "mean_Å": 2.69}}, "charge_e": -0.78, "volume_Å³": 19.3, "moment_μB": 0.0, "atoms_near": "Ni 0.20 1.75 1.75; Ni -1.68 1.37 -1.45; Ni 0.35 2.53 -0.53; Ni -0.28 -2.37 1.10; Ni -0.13 -2.23 -1.40; Nb 2.20 -1.14 -1.13; Nb -2.52 -1.00 -0.58; Ni -2.03 -0.62 1.99; Nb 0.42 -0.61 2.82; Ni 2.77 0.17 1.02; Nb 0.53 1.35 -2.64; Ni 2.66 1.49 -0.94; Ni -2.89 1.18 0.71; Ni 2.34 -2.03 1.73"}, "moving_most_across_the_top": "Ni, 4.1 Å from the guest", "at_the_end": {"neighbours": {"Nb": {"count": 6, "shortest_Å": 2.81, "mean_Å": 3.11}, "Ni": {"count": 7, "shortest_Å": 2.48, "mean_Å": 2.69}}, "charge_e": -0.73, "volume_Å³": 19.7, "moment_μB": 0.0}, "jump_Å": 2.09, "neighbours_left_behind": 5, "other_atoms_that_moved_over_1_Å": ["Ni 2.7", "Nb 2.4", "Ni 1.9", "Ni 1.7"], "band": [[0.0, 0.0], [0.2, 0.24], [0.4, 0.5], [0.6, 0.62], [0.8, 0.63], [1.1, 0.43], [1.3, 0.36], [1.4, 0.42], [1.5, 0.21], [1.7, 0.3], [2.1, 0.24]], "band's_warnings": ["neb_end_point"], "other_bands'_tops_eV": ["1.70 (unfinished)", "2.08 (unfinished)", "2.10 (unfinished)"], "moved_with_spin": false, "rise_in_the_cell's_pressure_from_start_to_top_GPa": 0.19}}, {"cell": 3, "took_the_site_of_a_host_atom": "Ni", "solution_energy_eV": {"r²SCAN": 0.23, "PBEsol": 0.19, "RPBE": 0.26}, "barrier_eV": {"r²SCAN": 1.55, "PBEsol": 1.61, "RPBE": 1.41}, "top_over_the_element_eV": {"r²SCAN": 1.78, "PBEsol": 1.8, "RPBE": 1.67}, "end_over_start_eV": {"r²SCAN": 0.49, "PBEsol": 0.51, "RPBE": 0.46}, "log10_of_the_hop's_rate_per_s": {"100 °C": {"r²SCAN": -8.0, "PBEsol": -8.9, "RPBE": -6.2, "spread": 2.7}, "400 °C": {"r²SCAN": 1.6, "PBEsol": 1.1, "RPBE": 2.6, "spread": 1.5}}, "in_r²SCAN": {"start's_distance_from_the_void_Å": 2.1, "at_the_start": {"neighbours": {"Nb": {"count": 5, "shortest_Å": 2.72, "mean_Å": 2.81}, "Ni": {"count": 6, "shortest_Å": 2.55, "mean_Å": 2.68}}, "charge_e": -1.05, "volume_Å³": 19.9, "moment_μB": 0.0, "atoms_near": "Ni 0.95 -1.63 1.71; Ni -0.32 2.57 0.19; Ni -1.26 0.05 2.27; Ni -0.53 1.53 -2.05; Nb 2.66 -0.55 -0.07; Nb -2.42 1.24 0.16; Nb 0.43 -2.60 -0.73; Ni -1.93 -1.36 -1.53; Nb 0.70 -0.73 -2.70; Ni -1.35 -2.24 1.34; Nb 1.85 2.08 -1.06; Ni 0.78 0.34 3.29; Nb 1.50 2.40 1.99; Ni -3.22 -0.89 1.04"}, "host_atoms_displaced_over_1_Å_at_the_start": {"Nb": 1, "Ni": 2}, "rise_in_the_cell's_pressure_on_insertion_GPa": 2.73, "estimated_change_at_a_relaxed_volume_eV": {"solution_energy": -0.15, "barrier": -0.09}, "at_the_top": {"neighbours": {"Nb": {"count": 5, "shortest_Å": 2.65, "mean_Å": 2.84}, "Ni": {"count": 6, "shortest_Å": 2.52, "mean_Å": 2.67}}, "charge_e": -1.05, "volume_Å³": 19.9, "moment_μB": 0.0, "atoms_near": "Ni 0.31 -2.24 1.12; Ni -2.16 1.39 -0.17; Ni 0.20 -0.15 2.60; Ni -1.92 -0.55 1.73; Nb 1.97 -1.17 -1.34; Nb 1.29 1.69 -1.64; Nb -2.40 -1.01 -0.70; Nb 0.95 2.11 1.52; Ni -1.07 0.94 -2.42; Ni 2.75 0.40 0.75; Nb -0.18 -3.12 -1.30; Nb -0.04 -1.29 -3.27"}, "moving_most_across_the_top": "Ni, 2.6 Å from the guest", "at_the_end": {"neighbours": {"Nb": {"count": 5, "shortest_Å": 2.72, "mean_Å": 2.88}, "Ni": {"count": 8, "shortest_Å": 2.56, "mean_Å": 2.79}}, "charge_e": -0.96, "volume_Å³": 19.8, "moment_μB": 0.0}, "jump_Å": 2.01, "neighbours_left_behind": 5, "other_atoms_that_moved_over_1_Å": ["Ni 2.7", "Nb 2.2"], "band": [[0.0, 0.0], [0.2, 0.2], [0.6, 0.34], [0.9, 0.74], [0.9, 1.26], [1.0, 1.47], [1.0, 1.42], [1.1, 1.19], [1.5, 0.9], [1.8, 0.57], [2.0, 0.41]], "other_bands'_tops_eV": ["1.68", "1.68", "2.01 (unfinished)", "2.14 (unfinished)", "2.47 (unfinished)"], "moved_with_spin": false, "rise_in_the_cell's_pressure_from_start_to_top_GPa": 0.68}}], "run_times": ["a search for paths on the learned potential PET-MAD-S 1.6 (101 atoms): 3,656 s on 16 vCPUs (AMD EPYC).", "r²SCAN relaxations and elastic bands in our DFT code, for a guest in a void, 22 runs (101 atoms): 28 to 101 s each on one H100.", "searches for saddles and their ends with a learned potential, and not DFT, 10 runs (101 atoms): 59 to 239 s each on one shared H100.", "a search for paths on the learned potential PET-MAD-S 1.6, 4 runs (101 atoms): 1,254 to 3,970 s each on 4 vCPUs (AMD EPYC, Intel Xeon).", "searches for lower electronic states, and single points in r²SCAN, PBEsol and RPBE, in our DFT code, 6 runs (101 atoms): 117 to 132 s each on one H100.", "r²SCAN relaxation of an element's crystal in our DFT code (1 atoms): 7 s on 8 vCPUs (AMD EPYC).", "PBEsol relaxation of an element's crystal in our DFT code (1 atoms): 7 s on 8 vCPUs (AMD EPYC).", "RPBE relaxation of an element's crystal in our DFT code (1 atoms): 7 s on 8 vCPUs (AMD EPYC).", "searches for lower electronic states, and single points in r²SCAN, PBEsol and RPBE, in our DFT code, 3 runs (100 atoms): 40 to 52 s each on one H200."]}